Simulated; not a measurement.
{"formula": "InP", "space_group": "F-43m", "property": "point defect", "of": {"defect": "Sn on P's site"}, "method": {"name": "HSE06 supercell at one k-point, with the atoms relaxed from where r²SCAN+rVV10 left them after a search in PBEsol, and corrected for its size, with r²SCAN+rVV10's changes of energy in a larger supercell of 128 atoms", "program": "VASP 6.6.1, with our DFT code for the band gap and the permittivities, our DFT code for the step to the valence-band top, and pydefect 0.10.1 for the correction", "known_error": "This sort of defect wasn't checked systematically, but donors' levels deeper than 0.1 eV were 0.3 eV from measured ones on average, and anion vacancies' 0.5 eV; those tests had no larger supercell and no relaxation in the hybrid. This method failed a later check on impurities of many sorts, though it would have passed without the cases in Ge. It missed 11 of 52 measured levels, and we allowed at most a fifth. With each missed one put at a band edge, it was off by 17% of the gap on average, and a guess of mid-gap by 24%. That leaves out 54 more, which it hadn't settled or hadn't been run for. Of the 33 in hosts other than Ge it missed 2, and was off by 9%, against that guess's 24%. Any check of this hybrid's levels against measurement, here or in the notes, used r²SCAN's step from the supercell's highest filled level to the valence-band top. None was repeated with the hybrid's own step, which is used here. That step is calculated in our DFT code, and is taken to be the same in VASP."}, "notes": ["Charges from +3 to −1 were calculated, in a supercell of 54 atoms whose images lie 12.5 Å apart. There, at one mean-value k-point, away from Γ, VASP relaxed 15 defect structures with PBEsol, and then, with r²SCAN+rVV10, the best at each charge that the defect held. A relaxation stops, often at its first step in the second functional, once it is predicted to gain under 4 meV more in the first or 8 meV in the second, and that gain is counted. One that runs out of steps may have up to 50 meV left. The size correction (after Kumagai and Oba) uses a static permittivity of 12.5.", "Only the nearest neighbours are listed, so longer bonds may be left out."], "caution": "Some of these results are doubtful; see the notes after them.", "structure": {"cell": {"a": 5.886}, "sites": [["In", "4a", 0, 0, 0], ["P", "4c", 0.25, 0.25, 0.25]], "relaxed_in": "r²SCAN+rVV10", "starting_structure": "a measured one from the Crystallography Open Database"}, "values": {"host_band_gap_eV": 1.42, "stable_charges": [1, 0, -1], "transition_levels": [{"charges": "+1/0", "above_valence_band_eV": 0.19, "below_conduction_band_eV": 1.23}, {"charges": "0/-1", "above_valence_band_eV": 0.61, "below_conduction_band_eV": 0.8}], "capture_of_a_carrier": {"charge_before": 0, "captures": "electron", "zero_phonon_line_eV": 0.8, "relaxation_energy_eV": 0.23, "mean_phonon_energy_meV": 25, "huang_rhys_factor": null, "classical_barrier_to_nonradiative_capture_eV": null, "emission_peak_if_radiative_eV": 0.58, "emission_width_at_300_K_eV": 0.27}}, "ground_state": {"method": "r²SCAN+rVV10", "program": "our DFT code", "energy_above_hull_meV_per_atom": 0, "magnetic_order": "none"}, "notes_on_the_results": {"notes": ["VASP then relaxed the perfect cell and six of the defect's structures in HSE06, on the same lattice but without dispersion forces. The perfect cell's atoms hardly moved. The valence-band top is the perfect cell's highest level, moved by HSE06's own step from its k-point to the true top, and the gap of 1.4 eV is HSE06's by our DFT code. The step from the perfect cell's highest filled level to the valence-band top is 0.14 eV, by two HSE06 runs in our DFT code on r²SCAN+rVV10's structures: the perfect supercell at its one k-point, and the crystal's own cell on a k-mesh. Having only one k-point shifts that level, usually downwards through the exact exchange, and counting the step from it cancels that error.", "With r²SCAN+rVV10, VASP also relaxed the states that are stable or nearly so in a larger supercell, of 128 atoms whose images lie 16.6 Å apart, and corrected them likewise. That changed their energies by +0.06 eV at +2, +0.10 eV at +1, +0.03 eV at 0 and −0.12 eV at −1. HSE06 wasn't run in that cell, and its energies at those charges are given the same changes. A still larger cell might move a level by up to as much again, either way.", "As the Fermi level rises through the gap, the defect's charge goes from +1 to 0, then −1. (+1/0) lies 0.19 eV above the valence-band top and 1.23 eV below the conduction-band bottom. (0/−1) lies 0.61 eV above the valence-band top and 0.80 eV below the conduction-band bottom.", "Counting from the valence-band top, the study from r²SCAN+rVV10's energies, in the same gap, has (+1/0) at 0.27 eV; (0/−1) at 0.68 eV.", "At a charge of −1, it has 4 In at 2.65 Å, where P had 4 In at 2.55 Å. At a charge of 0, with one unpaired electron and 34% of the atoms' spin on one Sn, it has 4 In at 2.67 to 2.75 Å, where P had 4 In at 2.55 Å. At a charge of +1, it has 4 In at 2.68 to 2.88 Å, where P had 4 In at 2.55 Å.", "The defect's own relaxation in HSE06 gained 0.09 eV at +3, 0.04 eV at +2, 0.02 eV at +1, 0.00 eV at 0 and 0.01 eV at −1.", "At a charge of 0 the defect can capture an electron from the conduction-band bottom, which frees 0.80 eV. The atoms then move, by 2.6 amu^½ Å in mass-weighted distance, and give 0.23 eV to phonons, so the emission peaks at 0.58 eV. Of that relaxation, 0.06 eV is the correction for the cell's size, mostly for the ions' polarisation beyond it. The motion and its forces are only those within the cell. By the forces that set off that motion, the phonons' mean energy is 25 meV. That makes the band 0.18 eV wide at half its height in the cold, and 0.27 eV at 300 K. The classical barrier to capture and the Huang–Rhys factor are too sensitive to the small forces that were left on the initial structure to be given. Any error in HSE06's gap passes into these energies. Stiff modes rule the phonons' mean energy, so a Huang–Rhys factor made from it would be a lower bound. In our one test, HSE06 put the emission of C in GaN 0.6 eV too low.", "In r²SCAN another spin lay about as low at a charge of +1. The hybrid wasn't run with that spin, so such a charge may be more stable than it seems here.", "The functionals r²SCAN+rVV10, HSE06 and DD-RSH-CAM agree that this defect can turn positive (a donor level) or negative (an acceptor level), and that it is stable at a charge of +1, 0 and −1. A level counts here however deep it is, and needn't dope the crystal. Further charges may be stable in DD-RSH-CAM. Of the levels that can be compared, (+1/0) differs most: r²SCAN+rVV10, HSE06 and DD-RSH-CAM put it 19%, 13% and 23% of the way up their gaps, and differ by 10% of the gap. These results aren't independent: each hybrid starts from r²SCAN+rVV10's structures and spins and tries no other charge, and r²SCAN+rVV10 takes HSE06's band edges. In this comparison HSE06's valence-band top rests on its own step from the supercell's k-point, and DD-RSH-CAM's on r²SCAN's, which can by itself part their levels.", "The remaining notes are on the crystal's structure and ground state.", "At its size, the gap in r²SCAN+rVV10 is typically 20 to 40% too narrow, by our tests, and can be under half the real one."]}, "run_times": {"this_property": ["Our DFT code, r²SCAN single point, 2 runs (2 atoms): 2 s (6×6×6 k-mesh) and 3 s (9×9×9 k-mesh) on 4 vCPUs (Intel Xeon).", "Our DFT code, r²SCAN single point with band energies, 3 runs (2 atoms): from 4 s (7×7×7 k-mesh, bands at 4 k-points) to 7 s (6×6×6 k-mesh, bands at 45 k-points) on 4 vCPUs, summing to 17 s.", "Our DFT code, HSE06 single point with band energies (2 atoms, 7×7×7 k-mesh, bands at 2 k-points): 11 s on 16 vCPUs (AMD EPYC).", "Our DFT code, r²SCAN DFPT Γ-point phonons, permittivity and Born charges with their ground state (2 atoms, 432 k-points, 2,000-point k-mesh for the density and further k-points of its own for the field's response): 14 s on 4 vCPUs (AMD EPYC).", "pydefect, finite-size charge corrections, 33 runs: 2 to 3 s each on 4 vCPUs (AMD EPYC), summing to 92 s.", "Our DFT code, HSE06 single point of the perfect supercell for the step to the valence-band top (54 atoms, 1 k-point): 25 s on 16 vCPUs (Intel Xeon).", "Our DFT code, HSE06 single point with band edges for the step to the valence-band top (2 atoms, 576 k-points): 11 s on 16 vCPUs (Intel Xeon).", "Its runs, timed or not, include those on the perfect crystal, and the semilocal search for the defect's structures."]}}